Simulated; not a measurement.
{"formula": "RbV3O8", "space_group": "P2_1/m", "property": "surface energy and band edges", "of": {"face": "(0 1 0)", "termination": "O (out of VO), with V (out of VO) at 0.99 Å, O at 1.27 Å, O at 1.38 Å, RbVO2 at 2.63 Å, O at 3.89 Å, O at 4.00 Å and VO at 4.25 Å beneath it as cut"}, "method": {"name": "r²SCAN on a slab, with HSE06 for the band edges that are marked so", "program": "dft", "known_error": "In our tests on ten faces, ionisation energies were on average 0.4 eV off in HSE06 and 0.8 in r²SCAN, and up to 1.1 and 1.7 too low (MgO), and seven faces' affinities 0.3 and 0.4 eV off on average, and up to 0.9 and 1.2; the surface energy is untested."}, "notes": ["The cut isn't flat, but goes round some atoms.", "The cut breaks 15.2 Rb–O (2.97 to 3.44 Å) and 5.1 V–O (1.94 Å) bonds per nm², for the two new faces together.", "The slab is bare and stoichiometric. A learned potential (PET-OMat) chose its cut and starting positions, from which r²SCAN relaxed it, with its middle held. A reconstruction may have been missed.", "The remaining notes are on the crystal's structure and ground state.", "In our tests on thirteen oxides of pentavalent V, the gap in r²SCAN was from 13% narrower than the measured one to 30% wider, and more often wider."], "caution": "Some of these results are doubtful; see the notes after them.", "values": {"surface_energy_J_per_m2": 0.41, "ionisation_energy_eV": 7.92, "electron_affinity_eV": 5.61, "ionisation_energy_hse06_eV": 8.67, "electron_affinity_hse06_eV": 5.21, "gap_at_face_eV": 2.31, "tensile_surface_stress_averaged_over_directions_N_per_m": -0.4, "outer_atoms_move_out_from_slab_middle_A": {"O": -0.2}}, "structure": {"cell": {"a": 5.01, "b": 8.426, "c": 7.934, "beta": 97.01}, "sites": [["Rb", "2e", 0.0571, 0.25, 0.4391], ["V", "2e", 0.0768, 0.25, 0.9296], ["V", "4f", 0.4386, 0.5548, 0.1814], ["O", "2e", 0.4189, 0.25, 0.749], ["O", "2e", 0.8871, 0.25, 0.0759], ["O", "4f", 0.1138, 0.6006, 0.2237], ["O", "4f", 0.3186, 0.088, 0.9949], ["O", "4f", 0.435, 0.5627, 0.6729]], "relaxed_in": "r²SCAN", "starting_structure": "a calculated one from the Materials Project", "slab": {"atoms": 72, "thickness_A": 25.3, "surface_cell": {"a": 5.01, "b": 7.93, "gamma": 97.0}}}, "ground_state": {"method": "r²SCAN", "program": "dft", "energy_above_hull_meV_per_atom": 0, "magnetic_order": "none"}, "notes_on_the_results": {"notes": ["The surface stress isn't converged with thickness: a thinner slab gives 0.1 N/m.", "Another cut of this face gives 0.41 J/m².", "The remaining notes are on the crystal's structure and ground state.", "Learned potentials relaxed some other structures of this formula and put them higher, and DFT didn't calculate them, so one may still be lower."]}, "run_times": {"this_property": ["The learned potential PET-OMat, first guess at the structure, which DFT may not use (24 atoms): 16 s on 4 vCPUs (Intel Xeon).", "The learned potential PET-OMat, screening and relaxations of candidate slabs, 3 runs (at most 128 atoms): from 2.8 min (1 face) to 7.8 min (13 faces) on 16 vCPUs, summing to 14 min.", "r²SCAN relaxation in a fixed cell (48 atoms, 8 k-points, cell with vacuum, 5 steps): 2.0 min on 4 vCPUs (Intel Xeon Platinum 8488C).", "r²SCAN single point, 3 runs: from 14 s (24 atoms, 40 k-points) to 40 s (48 atoms, 12 k-points, cell with vacuum) on 4 vCPUs, summing to 81 s.", "r²SCAN relaxation in a fixed cell, 7 runs (cell with vacuum): from 35 s (72 atoms, 8 k-points, 2 steps) to 2.4 min (72 atoms, 8 k-points, 9 steps) on 16 vCPUs, summing to 6.7 min.", "r²SCAN single point, 10 runs (cell with vacuum): from 9 s (48 atoms, 6 k-points) to 71 s (72 atoms, 8 k-points) on 16 vCPUs (Intel Xeon), summing to 4.3 min.", "r²SCAN single point, 2 runs: 24 s (24 atoms, 36 k-points) and 60 s (48 atoms, 6 k-points, cell with vacuum) on 4 vCPUs (Intel Xeon).", "r²SCAN single point with band energies, 4 runs (72 atoms, cell with vacuum): from 78 s (12 k-points, bands at 22 k-points) to 2.8 min (12 k-points, bands at 29 k-points) on 16 vCPUs (Intel Xeon), summing to 7.2 min.", "r²SCAN single point with band energies, 2 runs (24 atoms, bands at 1 k-point): 22 s (24 k-points) and 28 s (36 k-points) on 4 vCPUs (Intel Xeon).", "HSE06 single point with band energies (24 atoms, 36 k-points, bands at 2 k-points): 37 s on 16 vCPUs (Intel Xeon).", "HSE06 single point, 4 runs (48 atoms, 6 k-points, cell with vacuum): 45 s to 2.9 min each on 16 vCPUs, summing to 5.9 min.", "Together these used 11 vCPU-hours.", "These runs were for 4 cuts of its faces together."]}}